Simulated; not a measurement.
{"property": "binding energies and charge levels of a defect pair", "host": "bixbyite Sc₂O₃", "formula": "Sc2O3", "space_group": "Ia-3", "defect": "N on a site of O next to a vacancy of O", "symbol": "N_O–v_O", "method": "The defects' values and the gaps are calculated by DFT, and not measured. The main ones are the hybrid HSE06's, with PBE0's and r²SCAN's beside them where those were obtained. The program is the DFT code, a plane-wave PAW code, at 420 eV, with one mean-value k-point in each supercell. In every functional the cell is held at r²SCAN's lattice, and the host's sites and the distances between them are r²SCAN's. At each charge r²SCAN relaxed many starts in the small cell (sites, bonds made or broken, spins and random moves), and the best of those in the main cell. HSE06 then relaxed the best few at the charges that might be stable, with further starts where a carrier might settle on one atom. PBE0, whose gap is wider, relaxed HSE06's lowest states again. Charged cells have Kumagai and Oba's correction (Phys. Rev. B 89, 195205), by our own code, with the static permittivity. Band edges are the perfect crystal's in the same functional, a hybrid's from a coarse mesh plus r²SCAN's change to a fine one, and they aren't shifted to the measured gap. As a check of the size, r²SCAN's lowest structures were relaxed again in the large cell. There is no spin–orbit coupling, dispersion term or vibrational energy. Each run's spin is collinear and fixed. Open shells with no net spin were tried only on dangling bonds in a covalent crystal, or where some moments had turned over by themselves. Holes on separate anions were mostly tried only with parallel spins, so their net spin is undecided.", "known_error": "Against 60 measured levels of pairs, most of them in Si and none a deep one in an oxide, this method's HSE06 missed by 0.09 eV on average and by at most 0.42, so close levels or spins may be in the wrong order, and 14 of the 60 came out metastable or at or beyond a band's edge. Against 18 measured binding energies HSE06 missed by 0.21 eV on average and by at most 0.74, nearly always binding too strongly. Other functionals' values weren't checked against measurements. Levels in wide-gap oxides and nitrides are probably less sure, since they move with the share of exact exchange. The large cell moved about 95% of r²SCAN's levels and bindings by 0.09 eV or less, though it tends to move a layered host's further. Searching 61 defects again, with three times the random moves, found a lower state in HSE06 for 5 of them, by 0.2 to 0.5 eV, and at 7 of 183 stable charges.", "definitions": "The two parts are nearest neighbours of their kinds of site, and an interstitial lies beside its partner or on an atom beside it. A binding energy is the separate parts' energy less the pair's, so it's positive where they attract. At a fixed charge the parts share it in the cheapest way that their counted states allow, which may leave a hole (h⁺) or an electron (e⁻) to the crystal. At a given Fermi level each has its own stable charge, and electrons come and go at that level. A neutral defect is the lowest of its neutral state and its charged ones with their carriers given to the crystal, at the band's edge or self-trapped. Each charge has the lowest sites, shape and spin that were found for it, so a level may join states on unlike sites. Levels are thermodynamic. Stable charges, structures and unlabelled values are HSE06's. A level at or just beyond an edge is of a localised state, and may lie inside the real gap, above all where HSE06's is too narrow. Another functional's values are for the same charges, from its own valence band, and may lie outside its own gap. They're left out where no such state was obtained in it, or its lowest isn't counted. A state isn't counted if a carrier has over 30% of its weight spread on the far half of the atoms, so shallow, hydrogen-like levels are missing, and such a donor or acceptor shows as charged across the gap. Nor is one in which the host breaks down at an extreme charge, by joining its anions with more holes than the parts bring or by further atoms leaving their sites, though most that have a milder charge's shape do count, as do most pairs with v_O at +2. Such states weren't searched in full. A state's energy is its cell's less the perfect cell's, with its electrons exchanged at the valence band's top and no reservoir for its atoms. Its nearest atoms are in Å from its middle. An atom's moment is the spin in its share of the cell, which can be a neighbour's dangling bond's. A small v is a vacancy.", "notes_with_values_in_HSE06_unless_they_name_another_method": ["Some of these results are doubtful; see the notes after them."], "band_gap_eV": {"HSE06": 5.7, "PBE0": 6.45, "r2SCAN": 4.44}, "binding_energies": {"at_fixed_charge": [{"reaction": "N_O(+4) + v_O(+2) → N_O–v_O(+6)", "binding_eV": {"HSE06": -1.53, "PBE0": -1.53, "r2SCAN": -1.48, "r2SCAN_in_the_large_cell": -1.55}}, {"reaction": "N_O(+2) + v_O(+2) → N_O–v_O(+4)", "binding_eV": {"HSE06": -0.53, "PBE0": -0.53, "r2SCAN": -0.44, "r2SCAN_in_the_large_cell": -0.43}}, {"reaction": "N_O(0) + v_O(+2) → N_O–v_O(+2)", "binding_eV": {"HSE06": 0.29, "PBE0": 0.29, "r2SCAN": 0.29, "r2SCAN_in_the_large_cell": 0.29}}, {"reaction": "N_O(-1) + v_O(+2) → N_O–v_O(+1)", "binding_eV": {"HSE06": 0.84, "PBE0": 0.85, "r2SCAN": 0.84, "r2SCAN_in_the_large_cell": 0.81}}, {"reaction": "N_O(-1) + v_O(+1) → N_O–v_O(0)", "binding_eV": {"HSE06": 0.41, "PBE0": 0.41, "r2SCAN": 0.4, "r2SCAN_in_the_large_cell": 0.4}}, {"reaction": "N_O(-1) + v_O(0) → N_O–v_O(-1)", "binding_eV": {"HSE06": 0.07, "PBE0": 0.07, "r2SCAN": 0.07, "r2SCAN_in_the_large_cell": 0.07}}], "by_fermi_level_in_HSE06": [{"fermi_level": "the host's own trapped hole's", "reaction": "N_O(+4) + v_O(+2) → N_O–v_O(+6)", "doubt": "Undecided, since in HSE06 it would move by +0.4 eV with the rearranged states that aren't counted.", "binding_eV": {"HSE06": -1.53}}, {"fermi_level": "mid-gap", "reaction": "N_O(-1) + v_O(+2) → N_O–v_O(+1)", "binding_eV": {"HSE06": 0.84}}, {"fermi_level": "the conduction band's bottom", "reaction": "N_O(-1) + v_O(-1) → N_O–v_O(-1) + e⁻", "binding_eV": {"HSE06": -0.17}}], "between_neutral_defects_in_HSE06": {"binding_eV": {"HSE06": 2.44}, "with_their_carriers_in_the_crystal": []}, "further_apart_in_r2SCAN": {"charge": 1, "about": "Some pairings beyond nearest neighbours, on the nearest pair's kinds of site, each relaxed once at its spin, with no search. A negative energy means that it's bound more strongly.", "pairings": [{"sites_apart_Å": 3.64, "energy_above_the_nearest_pair_eV": {"r2SCAN": 0.37}}, {"sites_apart_Å": 3.99, "energy_above_the_nearest_pair_eV": {"r2SCAN": 0.25}}, {"sites_apart_Å": 4.2, "energy_above_the_nearest_pair_eV": {"r2SCAN": 0.23}}, {"sites_apart_Å": 4.24, "energy_above_the_nearest_pair_eV": {"r2SCAN": 0.18}}, {"sites_apart_Å": 4.34, "energy_above_the_nearest_pair_eV": {"r2SCAN": 0.41}}, {"sites_apart_Å": 4.34, "energy_above_the_nearest_pair_eV": {"r2SCAN": 0.42}}, {"sites_apart_Å": 4.48, "energy_above_the_nearest_pair_eV": {"r2SCAN": 0.48}}]}}, "stable_charges_in_HSE06": [6, 4, 2, 1, 0, -1], "charge_transition_levels": [{"transition": "(+6/+4)", "above_valence_band_eV": {"HSE06": 0.8, "PBE0": 1.18, "r2SCAN": -0.03, "r2SCAN_in_the_large_cell": -0.03}, "below_conduction_band_in_HSE06_eV": 4.89}, {"transition": "(+4/+2)", "above_valence_band_eV": {"HSE06": 1.46, "PBE0": 1.84, "r2SCAN": 0.66, "r2SCAN_in_the_large_cell": 0.69}, "below_conduction_band_in_HSE06_eV": 4.24}, {"transition": "(+2/+1)", "above_valence_band_eV": {"HSE06": 1.64, "PBE0": 2.03, "r2SCAN": 0.9, "r2SCAN_in_the_large_cell": 0.93}, "below_conduction_band_in_HSE06_eV": 4.06}, {"transition": "(+1/0)", "above_valence_band_eV": {"HSE06": 3.87, "PBE0": 4.25, "r2SCAN": 3.09, "r2SCAN_in_the_large_cell": 3.1}, "below_conduction_band_in_HSE06_eV": 1.82}, {"transition": "(0/-1)", "above_valence_band_eV": {"HSE06": 4.56, "PBE0": 4.94, "r2SCAN": 3.81, "r2SCAN_in_the_large_cell": 3.82}, "below_conduction_band_in_HSE06_eV": 1.14}], "levels_of_metastable_charges_between": [{"transition": "(+6/+5)", "above_valence_band_eV": {"HSE06": 1.06, "r2SCAN": 0.2}, "below_conduction_band_in_HSE06_eV": 4.64}, {"transition": "(+5/+4)", "above_valence_band_eV": {"HSE06": 0.55, "r2SCAN": -0.26}, "below_conduction_band_in_HSE06_eV": 5.15}, {"transition": "(+4/+3)", "above_valence_band_eV": {"HSE06": 1.53, "r2SCAN": 0.82}, "below_conduction_band_in_HSE06_eV": 4.17}, {"transition": "(+3/+2)", "above_valence_band_eV": {"HSE06": 1.39, "r2SCAN": 0.49}, "below_conduction_band_in_HSE06_eV": 4.3}], "levels_at_or_just_beyond_an_edge_in_HSE06": [{"transition": "(-1/-2)", "above_valence_band_eV": {"HSE06": 5.7, "PBE0": 6.1, "r2SCAN": 4.78, "r2SCAN_in_the_large_cell": 4.76}, "below_conduction_band_in_HSE06_eV": -0.01, "below_conduction_band_in_PBE0_eV": 0.36}], "parts_alone": {"N_O": {"stable_charges_in_HSE06": [4, 2, 0, -1], "charge_transition_levels": [{"transition": "(+4/+2)", "above_valence_band_eV": {"HSE06": 1.3, "PBE0": 1.68, "r2SCAN": 0.5, "r2SCAN_in_the_large_cell": 0.53}, "below_conduction_band_in_HSE06_eV": 4.39}, {"transition": "(+2/0)", "above_valence_band_eV": {"HSE06": 1.87, "PBE0": 2.25, "r2SCAN": 1.02, "r2SCAN_in_the_large_cell": 1.05}, "below_conduction_band_in_HSE06_eV": 3.83}, {"transition": "(0/-1)", "above_valence_band_eV": {"HSE06": 2.19, "PBE0": 2.58, "r2SCAN": 1.45, "r2SCAN_in_the_large_cell": 1.45}, "below_conduction_band_in_HSE06_eV": 3.51}], "levels_of_metastable_charges_between": [{"transition": "(+4/+3)", "above_valence_band_eV": {"HSE06": 1.45, "PBE0": 1.83, "r2SCAN": 0.55, "r2SCAN_in_the_large_cell": 0.59}, "below_conduction_band_in_HSE06_eV": 4.25}, {"transition": "(+3/+2)", "above_valence_band_eV": {"HSE06": 1.15, "PBE0": 1.53, "r2SCAN": 0.44, "r2SCAN_in_the_large_cell": 0.48}, "below_conduction_band_in_HSE06_eV": 4.54}, {"transition": "(+2/+1)", "above_valence_band_eV": {"HSE06": 1.87, "PBE0": 2.25, "r2SCAN": 1.09, "r2SCAN_in_the_large_cell": 1.11}, "below_conduction_band_in_HSE06_eV": 3.83}, {"transition": "(+1/0)", "above_valence_band_eV": {"HSE06": 1.87, "PBE0": 2.24, "r2SCAN": 0.96, "r2SCAN_in_the_large_cell": 0.99}, "below_conduction_band_in_HSE06_eV": 3.83}]}, "v_O": {"stable_charges_in_HSE06": [2, 1, 0, -1], "charge_transition_levels": [{"transition": "(+2/+1)", "above_valence_band_eV": {"HSE06": 3.44, "PBE0": 3.81, "r2SCAN": 2.65, "r2SCAN_in_the_large_cell": 2.69}, "below_conduction_band_in_HSE06_eV": 2.26}, {"transition": "(+1/0)", "above_valence_band_eV": {"HSE06": 4.22, "PBE0": 4.6, "r2SCAN": 3.48, "r2SCAN_in_the_large_cell": 3.49}, "below_conduction_band_in_HSE06_eV": 1.48}, {"transition": "(0/-1)", "above_valence_band_eV": {"HSE06": 5.45, "PBE0": 5.85, "r2SCAN": 4.54, "r2SCAN_in_the_large_cell": 4.53}, "below_conduction_band_in_HSE06_eV": 0.24}], "levels_at_or_just_beyond_an_edge_in_HSE06": [{"transition": "(-1/-2)", "above_valence_band_eV": {"HSE06": 5.73, "PBE0": 6.13, "r2SCAN": 4.87, "r2SCAN_in_the_large_cell": 4.86}, "below_conduction_band_in_HSE06_eV": -0.04, "below_conduction_band_in_PBE0_eV": 0.33}]}}, "states": [{"method": "HSE06", "charge": 6, "stable_for_fermi_levels_eV": [0.0, 0.8], "net_spin_μB": 1, "structure": "One N lies between the sites, with 2 O at 1.34 Å and 4 Sc at 2.30 to 2.84 Å. A 4-fold site of O is empty, 1.94 Å from the N. A 4-fold site of O is empty, 4.67 Å from the N. The two empty sites are 3.44 Å apart. Of the host's other atoms, these have drawn apart: Sc–O from 2.12 to 2.83 Å. Its largest moments, in μB, are 0.54 on N, 0.18 on O and 0.18 on O.", "energy_eV": {"HSE06": 745.527}, "of_which_Kumagai_Oba_correction_eV": 3.061, "nearest_atoms": ["N -1.32 1.29 0.99", "O -1.60 0.93 2.26", "O -1.69 2.56 0.77", "Sc -0.80 -0.19 -0.82", "O 0.91 0.48 -1.62", "Sc -0.60 -2.89 -3.13", "Sc 1.76 2.11 -0.60", "Sc 2.07 -0.65 -3.07", "Sc -0.04 2.54 2.44", "Sc 2.52 -3.01 -0.43", "Sc 2.27 -0.19 2.12", "O 3.31 -1.51 -1.68", "O 3.00 1.02 0.61", "O 0.50 -1.46 -4.15", "O -1.71 -1.50 -2.02", "O 0.84 -3.71 0.40", "O 0.94 1.05 3.24", "O -1.85 1.25 -1.68", "O 0.96 3.32 0.93", "Sc -3.43 2.00 -0.60", "O -4.03 0.72 0.99", "O -1.35 -1.46 0.63", "Sc -2.99 -0.83 1.85"], "next_state_found": {"method": "HSE06", "higher_by_eV": {"HSE06": 0.16}, "net_spin_μB": 1, "structure": "One O lies between the sites, with 1 N at 1.32 Å, 3 Sc at 2.13 to 2.51 Å and 3 O at 2.17 to 2.69 Å. One N lies between the sites, with 2 O at 1.32 to 1.35 Å and 4 Sc at 2.33 to 2.82 Å. A 4-fold site of O is empty, 1.05 Å from the O and 2.34 Å from the N. A 4-fold site of O is empty, 2.28 Å from the O and 1.35 Å from the N. A 4-fold site of O is empty, 4.97 Å from the O and 3.90 Å from the N. Those two atoms are 1.32 Å apart. Its largest moments, in μB, are 0.58 on N, 0.20 on O and 0.13 on O."}}, {"method": "HSE06", "charge": 5, "stable_for_fermi_levels_eV": null, "net_spin_μB": 2, "structure": "One N lies 0.88 Å from a 4-fold site of O, with 1 O at 1.24 Å and 3 Sc at 2.29 to 2.55 Å. A 4-fold site of O is empty, 3.41 Å from the N. Of the host's other atoms, these have drawn apart: Sc–O from 2.16 to 3.10 Å. Its largest moments, in μB, are 1.25 on N and 0.53 on O.", "energy_eV": {"HSE06": 746.584}, "of_which_Kumagai_Oba_correction_eV": 2.288}, {"method": "HSE06", "charge": 4, "stable_for_fermi_levels_eV": [0.8, 1.46], "net_spin_μB": 1, "structure": "One N lies between the sites, with 1 O at 1.35 Å and 3 Sc at 2.25 to 2.58 Å. A 4-fold site of O is empty, 2.12 Å from the N. A 4-fold site of O is empty, 1.49 Å from the N. The two empty sites are 3.23 Å apart. Its largest moments, in μB, are 0.74 on N and 0.20 on O.", "energy_eV": {"HSE06": 747.131}, "of_which_Kumagai_Oba_correction_eV": 1.43, "nearest_atoms": ["N -0.07 -0.41 -0.40", "O -0.47 -1.65 -0.78", "Sc 0.30 1.67 0.37", "Sc -2.35 -1.33 0.39", "Sc 0.24 -0.91 -2.63", "Sc 0.39 -0.99 2.56", "Sc 2.48 1.66 -2.18", "Sc 2.91 -0.66 0.53", "Sc -1.96 1.72 3.05", "O -0.74 0.20 3.79", "O 3.71 0.54 -0.97", "O -1.03 -2.26 1.75", "O -0.70 2.75 1.69", "O 1.68 0.27 -3.46", "O 1.53 0.56 1.64", "O 1.66 2.74 -0.59", "O -3.19 0.27 -0.45"], "next_state_found": {"method": "HSE06", "higher_by_eV": {"HSE06": 0.03}, "net_spin_μB": 1, "structure": "One N lies between the sites, with 1 O at 1.36 Å and 3 Sc at 2.33 to 2.41 Å. A 4-fold site of O is empty, 2.06 Å from the N. A 4-fold site of O is empty, 1.60 Å from the N. The two empty sites are 3.19 Å apart. Its largest moments, in μB, are 0.75 on N and 0.18 on O."}}, {"method": "HSE06", "charge": 3, "stable_for_fermi_levels_eV": null, "net_spin_μB": 0, "structure": "One N lies 0.60 Å from a 4-fold site of O, with 1 O at 1.53 Å and 4 Sc at 2.14 to 2.85 Å. A 4-fold site of O is empty, 2.63 Å from the N. Of the host's other atoms, these have drawn apart: Sc–O from 2.16 to 3.15 Å.", "energy_eV": {"HSE06": 748.657}, "of_which_Kumagai_Oba_correction_eV": 0.757}, {"method": "HSE06", "charge": 2, "stable_for_fermi_levels_eV": [1.46, 1.64], "net_spin_μB": 1, "structure": "One N lies on a 4-fold site of O, with 4 Sc at 2.11 to 2.40 Å. A 4-fold site of O is empty, 2.56 Å from the N. Its largest moments, in μB, are 0.83 on N.", "energy_eV": {"HSE06": 750.051}, "of_which_Kumagai_Oba_correction_eV": 0.327, "nearest_atoms": ["N -0.19 -0.27 -1.24", "Sc 1.48 -1.07 -0.22", "Sc -1.26 1.32 -0.29", "Sc -1.10 -1.27 -2.99", "Sc 1.87 1.31 2.43", "Sc 1.04 1.23 -2.65", "Sc -1.28 -1.46 2.04", "O 2.68 -0.17 1.18", "O 0.24 -2.29 0.88", "O -2.33 -0.10 0.83", "O 0.18 2.02 3.23", "O 2.51 0.22 -1.56", "O -2.03 -2.31 -1.44", "O 0.27 2.47 -1.08", "O 0.29 -0.08 -4.08"], "next_state_found": {"method": "HSE06", "higher_by_eV": {"HSE06": 0.17}, "net_spin_μB": 1, "structure": "One N lies 0.44 Å from a 4-fold site of O, with 4 Sc at 2.06 to 2.66 Å. A 4-fold site of O is empty, 2.42 Å from the N. Its largest moments, in μB, are 0.84 on N."}}, {"method": "HSE06", "charge": 1, "stable_for_fermi_levels_eV": [1.64, 3.87], "net_spin_μB": 0, "structure": "One N lies on a 4-fold site of O, with 4 Sc at 1.99 to 2.28 Å. A 4-fold site of O is empty, 2.63 Å from the N.", "energy_eV": {"HSE06": 751.689}, "of_which_Kumagai_Oba_correction_eV": 0.053, "nearest_atoms": ["N -0.87 -0.98 0.00", "Sc -0.17 -0.20 -1.69", "Sc -0.05 -2.47 1.25", "Sc -2.47 -0.40 1.26", "Sc -2.14 -2.50 -1.14", "Sc -0.16 2.52 1.42", "Sc 2.16 2.51 -1.25", "Sc 2.58 0.17 1.46", "O 1.35 1.09 -2.47", "O 3.40 1.38 -0.05", "O 1.25 1.42 2.50", "O 1.30 3.56 0.33", "O -1.34 -1.57 2.71", "O -1.47 -1.27 -2.77", "O -3.68 -1.59 -0.09", "O -1.44 -3.81 0.35"], "next_state_found": {"method": "HSE06", "higher_by_eV": {"HSE06": 0.06}, "net_spin_μB": 0, "structure": "One N lies on a 4-fold site of O, with 4 Sc at 2.03 to 2.17 Å. A 4-fold site of O is empty, 2.47 Å from the N."}}, {"method": "HSE06", "charge": 0, "stable_for_fermi_levels_eV": [3.87, 4.56], "net_spin_μB": 1, "structure": "One N lies on a 4-fold site of O, with 4 Sc at 2.04 to 2.11 Å. A 4-fold site of O is empty, 2.59 Å from the N. Its largest moments, in μB, are 0.22 on Sc, 0.20 on Sc, 0.19 on Sc and 0.12 on Sc.", "energy_eV": {"HSE06": 755.561}, "of_which_Kumagai_Oba_correction_eV": 0, "nearest_atoms": ["N -0.23 -0.05 -1.27", "Sc -1.01 -1.40 0.04", "Sc -1.26 1.43 -2.30", "Sc 1.19 1.15 -0.33", "Sc 1.11 -1.31 -2.30", "Sc 1.21 -1.44 2.63", "Sc -1.40 0.80 2.65", "O -0.14 -0.40 3.87", "O -2.41 -0.38 1.22", "O -0.20 -2.59 1.64", "O 2.50 -0.39 -0.97", "O -0.11 2.70 -0.98", "O 0.20 -2.80 -1.07", "O 2.07 2.15 1.28", "O -2.38 -0.05 -3.31"], "next_state_found": {"method": "HSE06", "higher_by_eV": {"HSE06": 0.04}, "net_spin_μB": 1, "structure": "One N lies on a 4-fold site of O, with 4 Sc at 2.05 to 2.14 Å. A 4-fold site of O is empty, 2.67 Å from the N. Its largest moments, in μB, are 0.22 on Sc, 0.22 on Sc, 0.17 on Sc and 0.13 on Sc."}}, {"method": "HSE06", "charge": -1, "stable_for_fermi_levels_eV": [4.56, 5.7], "net_spin_μB": 0, "structure": "One N lies on a 4-fold site of O, with 4 Sc at 2.05 to 2.09 Å. A 4-fold site of O is empty, 2.65 Å from the N.", "energy_eV": {"HSE06": 760.117}, "of_which_Kumagai_Oba_correction_eV": 0.148, "nearest_atoms": ["N 1.31 0.23 0.05", "Sc 2.28 1.26 -1.43", "Sc -0.10 0.97 1.35", "Sc 0.23 -1.14 -1.10", "Sc 2.27 -1.11 1.30", "Sc -2.61 -1.18 1.36", "Sc -2.62 1.32 -0.79", "O -3.95 0.13 0.40", "O -1.24 2.46 0.39", "O -1.68 0.19 2.62", "O 0.94 -2.50 0.40", "O 0.95 0.12 -2.70", "O 1.03 -0.21 2.79", "O -1.31 -2.12 -2.20", "O 3.29 2.39 0.05"]}, {"method": "HSE06", "charge": -2, "stable_for_fermi_levels_eV": null, "net_spin_μB": 1, "structure": "One N lies on a 4-fold site of O, with 4 Sc at 2.05 to 2.12 Å. A 4-fold site of O is empty, 2.68 Å from the N. Its largest moments, in μB, are 0.35 on Sc and 0.10 on Sc.", "energy_eV": {"HSE06": 765.819}, "of_which_Kumagai_Oba_correction_eV": 0.475}, {"method": "HSE06", "charge": -3, "stable_for_fermi_levels_eV": null, "net_spin_μB": 0, "structure": "One N lies on a 4-fold site of O, with 4 Sc at 2.04 to 2.08 Å. A 4-fold site of O is empty, 3.46 Å from the N.", "energy_eV": {"HSE06": 771.708}, "of_which_Kumagai_Oba_correction_eV": 0.914}, {"method": "HSE06", "charge": -4, "stable_for_fermi_levels_eV": null, "net_spin_μB": 1, "structure": "One N lies on a 4-fold site of O, with 4 Sc at 2.03 to 2.09 Å. A 4-fold site of O is empty, 2.60 Å from the N. Its largest moments, in μB, are 0.16 on Sc, -0.15 on Sc and -0.15 on Sc.", "energy_eV": {"HSE06": 778.056}, "of_which_Kumagai_Oba_correction_eV": 1.566}, {"method": "HSE06", "charge": -5, "stable_for_fermi_levels_eV": null, "net_spin_μB": 0, "structure": "One N lies on a 4-fold site of O, with 4 Sc at 2.01 to 2.08 Å. A 4-fold site of O is empty, 2.58 Å from the N.", "energy_eV": {"HSE06": 784.298}, "of_which_Kumagai_Oba_correction_eV": 2.523}], "search": {"charges_tried": [-5, -4, -3, -2, -1, 0, 1, 2, 3, 4, 5, 6, 7, 8], "r2SCAN_relaxations_in_the_small_cell": 779, "r2SCAN_relaxations_in_the_main_cell": 96, "HSE06_relaxations": 42}, "host_crystal": {"lattice": "relaxed in r²SCAN", "primitive_cell_Å": ["4.9176 4.9176 4.9176", "4.9176 -4.9176 -4.9176", "-4.9176 4.9176 -4.9176"], "atoms_Å": ["Sc 0.0000 0.0000 0.0000", "Sc 0.0000 4.9176 0.0000", "Sc 0.0000 0.0000 -4.9176", "Sc 4.9176 0.0000 0.0000", "Sc -2.1054 4.9176 -2.4588", "Sc 7.0231 0.0000 -2.4588", "Sc 2.1054 0.0000 -2.4588", "Sc 2.8122 4.9176 -2.4588", "Sc 2.4588 2.8122 0.0000", "Sc 2.4588 2.1054 -4.9176", "Sc 7.3764 2.1054 0.0000", "Sc -2.4588 2.8122 -4.9176", "Sc 0.0000 2.4588 -7.0231", "Sc 4.9176 2.4588 2.1054", "Sc 4.9176 2.4588 -2.8122", "Sc 0.0000 2.4588 -2.1054", "O 0.9392 1.3915 -3.6275", "O 3.9784 3.5261 -1.2901", "O -0.9392 3.5261 -3.6275", "O 5.8568 1.3915 -1.2901", "O 0.9392 8.4438 -1.2901", "O 3.9784 -3.5261 -3.6275", "O -0.9392 6.3091 -1.2901", "O 5.8568 -1.3915 -3.6275", "O 1.2901 5.8568 -3.5261", "O 3.6275 -0.9392 -1.3915", "O 1.2901 3.9784 -1.3915", "O 3.6275 0.9392 -3.5261", "O 3.6275 5.8568 3.5261", "O 1.2901 -0.9392 -8.4438", "O 3.6275 3.9784 1.3915", "O 1.2901 0.9392 -6.3091", "O 1.3915 6.2077 0.9392", "O 3.5261 -1.2901 -5.8568", "O 3.5261 6.2077 -0.9392", "O 1.3915 -1.2901 -3.9784", "O 3.5261 3.6275 -3.9784", "O 1.3915 1.2901 -0.9392", "O 1.3915 3.6275 -5.8568", "O 3.5261 1.2901 0.9392"], "static_permittivity_in_r2SCAN_xx_yy_zz": [15.6, 15.6, 15.6], "supercells": {"small": {"atoms": 80, "nearest_image_Å": 9.8}, "main": {"atoms": 160, "nearest_image_Å": 13.9, "matrix": [[1, 2, 1], [-2, -1, -1], [-1, 0, 1]], "k_point": [-0.02, -0.23, 0.5]}, "large": {"atoms": 320, "nearest_image_Å": 17}}}, "notes_on_the_results": {"notes_with_values_in_HSE06_unless_they_name_another_method": ["N_O–v_O(+6) has a charge correction of 3.1 eV, so its energy is less sure.", "N_O–v_O(+6) fits a point charge poorly, so its correction may be off by 0.3 eV, by a rough estimate.", "N_O–v_O(+7) has a state in which atoms of the host have joined or left their sites, which isn't counted, whether the host or a guest holds the further holes. It would lie under the less positive charges for a Fermi level below 0.57 eV.", "In HSE06 the host traps a hole by itself, 0.19 eV from the band's edge, so a further one that a defect holds no more than 0.05 eV deeper isn't counted."]}, "run_times": ["search of many r²SCAN relaxations, four at a time, in the small cell, 18 runs (79 to 80 atoms): 809 to 2,431 s each on 16 vCPUs (AMD EPYC).", "r²SCAN relaxation, in the main cell, 105 runs: 49 to 592 s each on 8 vCPUs (AMD EPYC, Intel Xeon).", "HSE06 band edges, in the primitive cell (40 atoms): 11 s on 32 vCPUs (AMD EPYC).", "r²SCAN band edges, in the primitive cell, 2 runs (40 atoms): 11 to 17 s each on 32 vCPUs (AMD EPYC).", "HSE06 relaxation, in the main cell, 43 runs: 6 to 21 s each on one H100.", "r²SCAN relaxation, in the large cell, 9 runs: 5 to 12 s each on one H100.", "PBE0 relaxation, in the main cell, 9 runs: 6 to 13 s each on one H100.", "PBE0 band edges, in the primitive cell (40 atoms): 13 s on 32 vCPUs (AMD EPYC)."]}